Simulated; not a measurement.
{"title": "The binding of Ru–O pairs in Cu", "host": {"structure": "face-centred cubic", "space_group": "Fm-3m (225)", "sites_in_the_supercell": 108, "its_shortest_side_Å": 10.7}, "method": "Plane-wave PAW DFT in VASP 6.6.1, at 0 K and with no zero-point energy, in one periodic supercell of the ideal crystal. The learned potential PET-MAD proposed starts, and r²SCAN relaxed them. PBEsol and RPBE are single points on those structures, scaled to each one's own volume, and might themselves prefer others. All three share r²SCAN's corrections for a denser k-mesh and for elastic images. Relaxations were at a fixed lattice, at 420 eV on a 2×2×2 shifted mesh. The pairs' began shaken, and any symmetry that they nearly ended with was then made exact. The guests' values are from final single points at 500 eV, on a 4×4×4 shifted mesh, with Gaussian smearing of 0.2 eV extrapolated to none. The denser mesh is 6×6×6 shifted, with r²SCAN's density held, so VASP warns of its stress and forces, which aren't used. The potential relaxed 33 placings of the pair, and r²SCAN 3 of those: the nearest few, and the potential's lowest. So a lower form, or a bound one further apart, can have been missed. Sites are compared without the correction for images, with a replaced atom going to the bulk. Alone, Ru was relaxed with spin. No lone moment over 0.15 μB lasted, and the pairs ran without spin. A run with spin began with a few cycles of PBEsol+U, which aren't meant to converge, so that its moments started full. No value has a U.", "definitions": "A binding energy is the total energy of the two lone guests' cells, less that of the pair's cell and the perfect one, so it's positive where they attract. It's corrected for each cell's elastic energy with its periodic images, by point dipoles in an anisotropic continuum, from r²SCAN's stresses and stiffness in all three methods. Each guest is on the site that r²SCAN found lowest for it alone, of those listed as tried, and may shift in a pair. Only the lowest place of each sort is given, and another, such as a second kind of void, can lie within 0.03 eV. The host lacks only the atoms that the guests replace. No further vacancy, antisite or third guest takes part, and nothing precipitates, though any of those may lie far lower. Spins are collinear, with no spin–orbit coupling. A relaxation volume is that by which the free crystal would swell, and a moment is that in the atom's own sphere. A guest's neighbours are the host's atoms up to 0.35 Å beyond its nearest. A lone guest's offset of under 0.1 Å from its site may only be left from a shaken start.", "lab_check": "Pairs of a substitutional and an interstitial guest missed our mark against measurements. For O with Ti, V and Ta in Nb, r²SCAN binds too weakly by 0.19, 0.14 and 0.24 eV (27, 25 and 80%), so its mean error is 37% of their mean binding, where the mark was 30%. The signs and the order are right. Those measurements (Lauf and Altstetter, Acta Metall. 27, 1979) rest on a model of trapping in alloys of a few per cent. No other host, and no interstitial but O, was checked.", "known_errors": "The cell's size is probably the largest error. Going from 108 to 256 atoms moved r²SCAN's binding energy of the closest pair by 0.004 eV (2%) for Al–Al in Cu and 0.005 (10%) for Cu–Cu in Al, but by 0.08 (48%) for Ti–O in Al, whose greatest fell by 0.06 (60%). So one of under about 0.1 eV may be the cell's, even where the methods agree. Relaxing at the coarser settings can leave 0.02 eV, which is 20% of a weak binding of 0.1 eV. In five cases, denser meshes moved r²SCAN's by up to 0.024 eV (at most 14% of a case's largest), and the other two methods', with the shared correction, by up to 0.04 (at most 42%). In two, a higher cutoff with harder datasets moved them by up to 0.008 eV (5%). Those tests moved a lone guest's relaxation volume by up to 1.3 Å³ (20%). A harder search with the same potential, from another seed, found no lower pair in 6 of 6 cases. All these tests were in Al or Cu, but for one of the self-consistent mesh in Mo. Halving the smearing moves a binding energy by 0.005 eV on average (5% of a weak one), and by up to 0.025. No second code has repeated these values.", "host's_volume_per_atom_Å³": {"r²SCAN": 11.39, "PBEsol": 11.31, "RPBE": 12.41}, "lone_guests_in_r²SCAN": {"Ru": {"site": "in place of Cu", "neighbours_Å": "12 Cu at 2.56", "off_its_site_Å": 0.0, "Bader_charge": -0.26, "moment_μB": 0.0, "relaxation_volume_Å³": 3.2, "principal_elastic_dipoles_eV": [3.3, 3.3, 3.3]}, "O": {"site": "between the sites", "other_sites_tried_eV_above_it": {"off-centre in a vacancy of Cu": 0.25}, "neighbours_Å": "6 Cu at 1.97", "Bader_charge": -1.14, "relaxation_volume_Å³": 11.6, "principal_elastic_dipoles_eV": [11.8, 11.8, 11.8]}}, "pairs": [{"distance_Å": 2.0, "binding_energy_eV": {"r²SCAN": 0.023, "PBEsol": 0.044, "RPBE": 0.031}, "of_which_the_corrections_eV": {"for_images": 0.016, "to_the_densest_mesh": -0.009}, "r²SCAN": {"shared_neighbours": 4, "change_in_relaxation_volume_Å³": -0.1, "host's_largest_move_Å": 0.24, "Ru": {"neighbours_Å": "4 Cu at 2.50, 4 Cu at 2.60, 4 Cu at 2.74", "off_its_site_Å": 0.13, "Bader_charge": -0.01}, "O": {"neighbours_Å": "1 Cu at 1.94, 4 Cu at 1.98", "Bader_charge": -1.1}}}, {"distance_Å": 3.09, "binding_energy_eV": {"r²SCAN": -0.124, "PBEsol": -0.118, "RPBE": -0.121}, "of_which_the_corrections_eV": {"for_images": 0.013, "to_the_densest_mesh": -0.009}, "r²SCAN": {"shared_neighbours": 3, "change_in_relaxation_volume_Å³": -0.4, "host's_largest_move_Å": 0.21, "Ru": {"neighbours_Å": "3 Cu at 2.53, 6 Cu at 2.57, 3 Cu at 2.62", "off_its_site_Å": 0.04, "Bader_charge": -0.24}, "O": {"neighbours_Å": "3 Cu at 1.97, 3 Cu at 1.98", "Bader_charge": -1.13}}}, {"distance_Å": 4.08, "binding_energy_eV": {"r²SCAN": 0.007, "PBEsol": 0.001, "RPBE": 0.016}, "of_which_the_corrections_eV": {"for_images": 0.014, "to_the_densest_mesh": -0.018}, "r²SCAN": {"shared_neighbours": 1, "change_in_relaxation_volume_Å³": 0.0, "host's_largest_move_Å": 0.21, "Ru": {"neighbours_Å": "1 Cu at 2.50, 1 Cu at 2.53, 2 Cu at 2.54, 3 Cu at 2.55, 1 Cu at 2.56, 2 Cu at 2.58, 2 Cu at 2.59", "off_its_site_Å": 0.05, "Bader_charge": -0.25}, "O": {"neighbours_Å": "1 Cu at 1.95, 5 Cu at 1.97", "Bader_charge": -1.14}}}], "greatest_binding_energy_of_these_eV": {"r²SCAN": 0.023, "PBEsol": 0.044, "RPBE": 0.031}, "the_methods'_agreement": {"the_closest_form": "attracts in r²SCAN, PBEsol and RPBE", "each_method's_lowest_form": "attracts in r²SCAN, PBEsol and RPBE", "methods_that_prefer_another_form_than_r²SCAN's_by_over_0.02_eV": "none"}, "pairing_constant": {"about": "The number of pairs over the product of the lone guests' numbers, all three counted per host atom, in a dilute solution at equilibrium. It's summed over the listed forms that bind, each by its number of orientations, and has no vibrational or magnetic entropy, so it's good only to an order of magnitude at best. It's less sure where a lone guest rattles on its site, as F does in Cu, whose 24 orientations could as well count as one. The guests may not move fast enough to reach it.", "log10_at_100_°C": {"r²SCAN": 1.6, "PBEsol": 1.7, "RPBE": 1.7}, "log10_at_400_°C": {"r²SCAN": 1.6, "PBEsol": 1.6, "RPBE": 1.6}}, "atoms_near_r²SCAN's_lowest_pair_Å": "Ru 0.00 0.00 0.00; O 0.00 0.00 2.00; Cu 0.00 0.00 3.94; Cu 1.98 0.00 1.90; Cu -1.98 0.00 1.90; Cu 0.00 1.98 1.90; Cu 0.00 -1.98 1.90; Cu 1.84 0.00 -1.70; Cu -1.84 0.00 -1.70; Cu 0.00 1.84 -1.70; Cu 0.00 -1.84 -1.70; Cu 1.83 1.83 0.10; Cu -1.83 1.83 0.10; Cu 1.83 -1.83 0.10; Cu -1.83 -1.83 0.10; Cu 1.81 1.81 3.73; Cu -1.81 1.81 3.73; Cu 1.81 -1.81 3.73; Cu -1.81 -1.81 3.73", "run_times": ["a reference's energy against its size, by r²SCAN in VASP (1 atoms): 138 s on 32 vCPUs (AMD EPYC).", "a reference's energy against its size, by PBEsol in VASP (1 atoms): 50 s on 32 vCPUs (AMD EPYC).", "a reference's energy against its size, by RPBE in VASP (1 atoms): 55 s on 32 vCPUs (AMD EPYC).", "a relaxation by r²SCAN at the quick settings, in VASP, 9 runs (108 to 109 atoms): 539 to 3,537 s each on 32 vCPUs (AMD EPYC, Intel Xeon).", "the strained host, for its stiffness, by r²SCAN in VASP, 6 runs (1 atoms): 391 to 592 s each on 32 vCPUs (AMD EPYC).", "tests of the perfect cell for a distortion and a moment, by r²SCAN in VASP (108 atoms): 4,659 s on 32 vCPUs (AMD EPYC).", "a single point by r²SCAN at the final settings, and on a denser mesh with its density held, in VASP, 7 runs (108 to 109 atoms): 1,331 to 8,345 s each on 32 vCPUs (AMD EPYC, Intel Xeon).", "a search with the learned potential PET-MAD, 6 runs: 29 to 107 s each on 8 vCPUs (AMD EPYC, Intel Xeon).", "a single point by PBEsol at the final settings, in VASP, 6 runs (108 to 109 atoms): 366 to 1,813 s each on 32 vCPUs (AMD EPYC, Intel Xeon).", "a single point by RPBE at the final settings, in VASP, 6 runs (108 to 109 atoms): 449 to 2,085 s each on 32 vCPUs (AMD EPYC, Intel Xeon)."]}